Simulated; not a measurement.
{"property": "adsorption energy", "adsorbate": "H2O", "adsorbate_name": "water", "adsorbate_formula": "H2O", "surface": "bare NiSi(010), in the setting Pnma, whose b is the shortest axis", "series": ["Adsorption of the hydrides of C, N, O and F on bare NiSi(010), in the setting Pnma, whose b is the shortest axis, changing the element", "Adsorption of the hydrides of group 16 on bare NiSi(010), in the setting Pnma, whose b is the shortest axis, changing the element", "Adsorption of water and the alcohols, ROH, on bare NiSi(010), in the setting Pnma, whose b is the shortest axis, changing the group R", "Adsorption of OHx on bare NiSi(010), in the setting Pnma, whose b is the shortest axis, changing the number of H", "Adsorption of oxidants on bare NiSi(010), in the setting Pnma, whose b is the shortest axis, changing the oxidant", "Adsorption of H2O on bare silicides and aluminides, changing the compound"], "definition": "The energy of the slab with one adsorbate, less those of the relaxed clean slab and the free adsorbate, so that a negative one means binding. It has no zero-point, thermal or spin–orbit term.", "method": "Plane-wave PAW DFT, with a dipole correction and Gaussian smearing of 0.2 eV, extrapolated to none. r²SCAN+rVV10 relaxed the slabs at a cutoff of 570 eV with a shifted 2×2 mesh, and their energies are single points with a shifted 3×3 mesh. rev-vdW-DF2, vdW-DF2 and RPBE each relaxed the lowest structure and its references again, with no search of its own (so a looser form may be lower in it) and with the slab scaled to its own lattice, at 510 eV (570 for vdW-DF2). The free adsorbate is in a box, at Γ with 0.01 eV of smearing. The DFT code's cutoffs are the middle of a smooth edge, and its single points have its search for lower electronic states. The slab's runs have no spin.", "slab": "The slab was cut from the bulk crystal, with 5 atomic layers. The lowest 2 are held at the bulk's places. Its cell has 40 Ni and 40 Si, and one adsorbate on one side, which is 0.89 per nm².", "search": "The learned potential PET-MAD with D3 and another learned potential proposed poses from 208 starts and 24 further moves. DFT took a few steps in 10 trials, and went on to relax 4. The search was for the whole molecule, and didn't look for its reactions, whose products may lie much lower. Starts were put in contact, so a barrier may lie between the gas and a structure here.", "known_errors": "This sort of face wasn't checked against measurements. On others r²SCAN+rVV10 mostly bound small adsorbates too strongly, with mean errors of 23% for atoms, radicals and CO on bare metals, 31% for other molecules there and 41% on bare conducting compounds. Against the RPA on its own structures, on Cu, Ru, Mo and TiN, r²SCAN+rVV10 bound molecules more strongly by 0.42 eV on average (44%, in 38 cases), and atoms and radicals by 0.45 eV (12%, in 17). rev-vdW-DF2 did so by 21% and 13%. In 70 random cases, two searches that were at least as thorough as this one differed by over 0.05 eV in five (by up to 1.2 eV, or about 50%), and in a sixth only one of them found a minimum with the molecule whole. So a lower structure is missed in a few per cent or more. In 25 cases, 1.3 to 2 times the area moved the energy by 0.02 eV on average (1%), and 0.19 at most. On ten metallic faces two more held layers moved CO's and O's energies by 0.06 eV on average (2%), and by 0.13 at most.", "notes": ["This five-layer slab takes a (1×2) distortion of up to 0.5 Å, which is calculated and not a measured one, and an adsorbate can change it.", "The energies here count from a higher, metastable form."], "adsorption_energy_eV": {"r²SCAN+rVV10": -0.81, "rev-vdW-DF2": -0.61, "vdW-DF2": -0.28, "RPBE": -0.27}, "agreement": "The 4 functionals agree on the sign. They span 0.54 eV, or 67% of r²SCAN+rVV10's value.", "log10_of_the_desorption_rate_per_s": {"about": "Only an estimate, which takes the binding energy for the barrier. Its prefactor of 1e15 per second is assumed, and could be off by two or three powers of ten. Each 0.1 eV of error in the energy is about another, and r²SCAN+rVV10 mostly binds too strongly, so the true rate is probably higher, and may lie outside the range. A reaction may come first.", "150 °C": {"r²SCAN+rVV10": 5, "range_over_the_functionals": [5, 12]}, "300 °C": {"r²SCAN+rVV10": 8, "range_over_the_functionals": [8, 13]}}, "in_r²SCAN+rVV10": {"geometry": {"about": "A bond here is a distance within 0.4 Å of the sum of two covalent radii, or 0.3 Å with H.", "binding": "Its O is bonded to 1 Si of the surface.", "bonds_to_the_surface": {"adsorbate O (which had bonds to 2 H) to surface Si": {"ang": [1.9], "bond_index_ICOBI": [0.43]}}, "height_of_its_lowest_O_over_the_outermost_Ni_and_Si_ang": 1.67, "its_most_changed_bonds_free_and_adsorbed_ang": {"O–H": [[0.96, 1.01], [0.96, 0.972]]}, "angles_free_and_adsorbed_deg": {"at its bonded O": [[104.4], [107.6]]}, "largest_move_in_the_slab_but_for_H_ang": {"Si": 0.09}, "shortest_distance_to_its_periodic_images_ang": 9.61}, "parts_of_the_energy_eV": {"straining_the_slab": 0.05, "straining_the_adsorbate": 0.07, "joining_the_two_in_those_shapes": -0.93}, "rVV10's_term_within_the_whole_eV": -0.14, "bader_charges_e": {"net_on_the_adsorbate's_atoms": -0.12, "at_its_closest_bonds_before_and_after": {"adsorbate O (which had bonds to 2 H)": [-1.14, -1.32], "surface Si": [0.27, 0.68]}}, "dipole_of_the_free_adsorbate_debye": 1.84, "work_function_clean_and_covered_eV": [4.81, 4.37], "vibrations": {"about": "Harmonic and unscaled. The slab is fixed but for atoms bonded to the adsorbate (unless 6.5 or more times as heavy as their partner), so some modes are partly the slab's. The zero-point change is with all of it fixed. The adsorbed list has only modes with over 12% of their kinetic energy on the adsorbate. Modes against the surface are rough, and those under 100 cm⁻¹ aren't listed.", "free_per_cm": [3914, 3808, 1639], "adsorbed_per_cm": [3671, 2803, 1527, 827, 671, 442, 261, 206, 179, 103], "change_of_zero_point_energy_on_adsorption_eV": 0.06}, "other_relaxed_structures": [{"binding": "Its O is bonded to 1 Si of the surface.", "closest_bonds": ["adsorbate O (which had bonds to 2 H) to surface Si, 1.92 Å"], "energy_from_the_same_zero_eV": -0.75}, {"binding": "Its O is bonded to 1 Ni of the surface.", "closest_bonds": ["adsorbate O (which had bonds to 2 H) to surface Ni, 2.12 Å"], "energy_from_the_same_zero_eV": -0.63}], "structure": {"about": "In Å, from the slab's nearest atom, with z along the outward normal.", "cell_ang": [[10.179, 0.0, 0.0], [0.0, 11.095, 0.0], [0.0, 0.0, 24.0]], "adsorbate": ["O 0.55 -0.73 1.66", "H 1.15 -1.52 1.49", "H 1.08 -0.07 2.15"], "nearest_atoms_of_the_slab": ["Si 0.00 0.00 0.00", "Si 2.57 -2.72 0.12", "Ni 0.97 -1.66 -1.45", "Ni 0.86 -4.14 0.01", "Ni 0.88 2.18 -0.11", "Ni 3.39 1.44 0.01", "Ni -1.70 1.44 -0.01", "Si 1.91 0.55 -1.42", "Ni -1.58 -1.07 -1.34", "Ni 3.51 -1.07 -1.37", "Si -0.63 -3.29 -1.44"]}}, "as_the_other_functionals_relaxed_it": {"rev-vdW-DF2": {"lattice_longer_by_percent": 0.9, "bond_from_its_O_to_Si_ang": 1.94, "clean_slab's_largest_move_from_r²SCAN+rVV10's_scaled_one_ang": 0.5}, "vdW-DF2": {"lattice_longer_by_percent": 4.0, "bond_from_its_O_to_Si_ang": 2.11, "clean_slab's_largest_move_from_r²SCAN+rVV10's_scaled_one_ang": 0.5}, "RPBE": {"lattice_longer_by_percent": 1.8, "bond_from_its_O_to_Si_ang": 2.03}}, "orbital_levels_from_the_vacuum_eV": {"about": "An empty level within 1.2 eV of the vacuum is left out.", "r²SCAN+rVV10": {"free_adsorbate": {"highest_filled": -7.59}}}, "runs_below": "They are those on the slab with its adsorbate, and any that ran out of memory. The references' had like inputs, and are left out with their warnings. The first steps were stopped after six on purpose, which the DFT code can call a failure.", "run_times": ["relaxations with a learned potential, and not DFT (83 atoms): 31 s on one shared H100.", "search for poses with the learned potential PET-MAD-S 1.6.0 and D3 (83 atoms): 662 s on 16 vCPUs (Intel Xeon).", "r²SCAN+rVV10 first steps from several poses in the DFT code, 3 runs (83 atoms): 304 to 685 s each on 8 vCPUs (AMD EPYC).", "r²SCAN+rVV10 relaxation, 2 runs (83 atoms): 52 to 202 s each on 8 vCPUs (AMD EPYC).", "r²SCAN+rVV10 forces at displaced structures, for vibrations, in the DFT code (83 atoms): 1,335 s on 8 vCPUs (AMD EPYC).", "r²SCAN+rVV10 single point, 3 runs (83 atoms): 448 to 705 s each on 8 vCPUs (AMD EPYC).", "rev-vdW-DF2 relaxation (83 atoms): 336 s on 8 vCPUs (AMD EPYC).", "rev-vdW-DF2 single point (83 atoms): 105 s on 8 vCPUs (AMD EPYC).", "vdW-DF2 relaxation (83 atoms): 363 s on 8 vCPUs (AMD EPYC).", "vdW-DF2 single point (83 atoms): 105 s on 8 vCPUs (AMD EPYC).", "RPBE relaxation (83 atoms): 139 s on 8 vCPUs (AMD EPYC).", "RPBE single point (83 atoms): 88 s on 8 vCPUs (AMD EPYC)."]}